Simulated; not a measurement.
{"material": "CuAu(101) on NiSi₂(110) (fluorite structure)", "family": "metal films on silicides and a germanide", "design": {"metal": "CuAu(101)", "substrate": "NiSi2(110)"}, "interface": "CuAu(101) on NiSi₂(110) (fluorite structure)", "metal_structure": "L1₀", "model": "A clean film on a clean face, at 0 K. It is strained to a common cell with at least six of its atoms to a layer, and never to a smaller one or a multiple of that, even where the two lattices match, so it usually meets the face at many different sites. The work of adhesion is the work to part them, or twice the metal's surface energy if that is less. The contact angle follows from it by the Young–Dupré equation.", "method": "r²SCAN+rVV10 with PAW at 450 eV, in the DFT code. The learned potential PET-MAD searched for the face's reconstruction and the film's placing, and DFT relaxed the lowest that it found, with the ceramic's lower half held and the film's outer layers rigid. There is no dipole correction. Each material's crystal and surface energy, and an insulator's band edges, were calculated once beforehand, and aren't among this design's timed runs.", "check_against_measurements": {"summary": "No measurement of wetting was found for these crystals, so the values are unchecked. On insulating oxides and halides, the same method's changes were 0.73 J/m² off, against 0.84 for predicting none.", "properties": {}}, "warnings": ["The film is perfectly ordered, and none of its elements is let gather at a face. Its contact angle is only formal."], "work_of_adhesion_J_per_m2": 2.49, "work_to_part_J_per_m2": 2.49, "work_to_part_before_sides_relax_J_per_m2": 2.77, "work_to_part_by_PET_MAD_J_per_m2": 1.9, "given_back_as_sides_relax_J_per_m2": {"film": 0.17, "ceramic": 0.11}, "contact_angle_degrees": 39, "metal_surface_energy_J_per_m2": 1.41, "ceramic_surface_energy_mean_of_both_faces_J_per_m2": 1.48, "first_layer_above_highest_ceramic_atom_angstrom": 2.01, "first_layer_to_nearest_ceramic_atom": {"Au–Ni": {"least_angstrom": 2.57, "mean_angstrom": 3.02, "film_atoms": 8, "film_atoms_near_the_least": 4, "near_means_within_angstrom": 0.35}, "Au–Si": {"least_angstrom": 2.42, "mean_angstrom": 2.62, "film_atoms": 8, "film_atoms_near_the_least": 7, "near_means_within_angstrom": 0.35}, "Cu–Ni": {"least_angstrom": 2.48, "mean_angstrom": 2.77, "film_atoms": 8, "film_atoms_near_the_least": 6, "near_means_within_angstrom": 0.35}, "Cu–Si": {"least_angstrom": 2.3, "mean_angstrom": 2.41, "film_atoms": 8, "film_atoms_near_the_least": 8, "near_means_within_angstrom": 0.35}}, "in_the_top_angstrom_of_a_cell_of_the_bare_face": "2 Si and 1 Ni", "area_angstrom2": 102.2, "film_principal_strains": [0.0139, -0.0239], "angle_as_laid_between_film_shortest_in_plane_bond_and_face_shortest_repeat_degrees": 14.4, "k_mesh": [3, 3, 1], "crystals": ["NiSi₂ is indexed in Fm-3m, with a = 5.376 Å, as DFT relaxed it. It started from the Crystallography Open Database's entry 1537763, which PET-MAD relaxed first.", "CuAu is indexed in P4/mmm, with a = 2.845 Å, c = 3.533 Å, as DFT relaxed it. It started from the Crystallography Open Database's entry 9004223, which PET-MAD relaxed first."], "structure_relaxed_by_PET_MAD": {"cell_angstrom": [[-7.603, 5.376, 0.0], [-3.802, -10.752, 0.0], [0.0, 0.0, 27.565]], "elements": ["Ni", "Ni", "Ni", "Ni", "Ni", "Si", "Si", "Si", "Si", "Si", "Si", "Si", "Si", "Si", "Si", "Ni", "Ni", "Ni", "Ni", "Ni", "Si", "Si", "Si", "Si", "Si", "Si", "Si", "Si", "Si", "Si", "Ni", "Ni", "Ni", "Ni", "Ni", "Si", "Si", "Si", "Si", "Si", "Si", "Si", "Si", "Si", "Si", "Ni", "Ni", "Ni", "Ni", "Ni", "Si", "Si", "Si", "Si", "Si", "Si", "Si", "Si", "Si", "Si", "Ni", "Ni", "Ni", "Ni", "Ni", "Si", "Si", "Si", "Si", "Si", "Si", "Si", "Si", "Si", "Si", "Cu", "Cu", "Cu", "Cu", "Cu", "Cu", "Cu", "Cu", "Au", "Au", "Au", "Au", "Au", "Au", "Au", "Au", "Cu", "Cu", "Cu", "Cu", "Cu", "Cu", "Cu", "Cu", "Au", "Au", "Au", "Au", "Au", "Au", "Au", "Au", "Cu", "Cu", "Cu", "Cu", "Cu", "Cu", "Cu", "Cu", "Au", "Au", "Au", "Au", "Au", "Au", "Au", "Au", "Cu", "Cu", "Cu", "Cu", "Cu", "Cu", "Cu", "Cu", "Au", "Au", "Au", "Au", "Au", "Au", "Au", "Au"], "positions_angstrom": [[-5.705, -2.689, 5.594], [-5.705, 2.687, 5.594], [-1.903, -2.689, 5.594], [-5.705, -8.065, 5.594], [-9.506, -2.689, 5.594], [-7.606, -4.118, 5.5], [-7.606, 1.258, 5.5], [-3.804, -4.118, 5.5], [-3.804, 1.258, 5.5], [-3.804, -9.494, 5.5], [-7.606, -1.26, 5.5], [-7.606, 4.116, 5.5], [-3.804, -1.26, 5.5], [-7.606, -6.637, 5.5], [-3.804, -6.637, 5.5], [-7.602, -5.376, 7.509], [-7.602, -0.0, 7.509], [-3.801, -5.376, 7.509], [-3.801, -0.0, 7.509], [-11.404, -5.376, 7.509], [-5.702, -1.345, 7.402], [-5.702, 4.031, 7.402], [-1.9, -1.345, 7.402], [-5.702, -6.722, 7.402], [-9.504, -1.345, 7.402], [-5.702, -4.031, 7.402], [-5.702, 1.345, 7.402], [-1.901, -4.031, 7.402], [-5.702, -9.408, 7.402], [-9.504, -4.031, 7.402], [-5.702, -2.688, 9.35], [-5.702, 2.688, 9.35], [-1.901, -2.688, 9.35], [-5.702, -8.064, 9.35], [-9.504, -2.688, 9.35], [-7.603, -4.032, 9.35], [-7.603, 1.344, 9.35], [-3.802, -4.032, 9.35], [-3.802, 1.344, 9.35], [-3.802, -9.408, 9.35], [-7.603, -1.344, 9.35], [-7.603, 4.032, 9.35], [-3.802, -1.344, 9.35], [-7.603, -6.72, 9.35], [-3.802, -6.72, 9.35], [-7.619, -5.373, 11.216], [-7.611, 0.016, 11.261], [-3.796, -5.392, 11.249], [-3.778, -0.009, 11.237], [0.003, 0.008, 11.255], [-5.705, -1.315, 11.234], [-5.695, 4.032, 11.234], [-1.886, -1.345, 11.266], [-5.706, -6.711, 11.258], [-9.508, -1.347, 11.282], [-5.694, -4.06, 11.227], [-5.689, 1.328, 11.254], [-1.894, -4.028, 11.278], [-5.704, -9.4, 11.25], [-9.516, -4.027, 11.266], [-5.703, -2.692, 12.971], [-5.644, 2.672, 13.042], [-1.862, -2.664, 13.082], [-5.736, -8.036, 13.075], [-9.536, -2.707, 13.091], [-7.587, -4.025, 13.102], [-7.554, 1.285, 13.288], [-3.778, -3.966, 13.118], [-3.769, 1.315, 13.169], [-3.872, -9.388, 13.163], [-7.61, -1.396, 13.144], [-7.518, 3.992, 13.119], [-3.824, -1.349, 13.168], [-7.606, -6.668, 13.159], [-3.826, -6.646, 13.263], [-13.201, -4.336, 14.925], [-20.815, -11.726, 14.837], [-14.413, -7.396, 15.314], [-17.764, -3.4, 15.327], [-15.531, -10.122, 15.258], [-18.617, -5.884, 15.242], [-16.387, -12.556, 15.329], [-19.526, -8.386, 15.226], [-15.877, -5.312, 15.251], [-19.556, -1.194, 15.454], [-16.962, -7.977, 15.544], [-20.411, -3.992, 15.383], [-18.27, -10.633, 15.186], [-21.349, -6.631, 15.358], [-18.894, -13.389, 15.518], [-21.939, -9.445, 15.444], [-15.401, -4.045, 17.663], [-22.518, -10.744, 17.666], [-16.286, -6.666, 17.647], [-19.662, -2.704, 17.646], [-17.317, -9.499, 17.598], [-20.582, -5.384, 17.615], [-18.196, -12.039, 17.62], [-21.545, -8.052, 17.658], [-13.703, -6.031, 17.581], [-17.04, -1.992, 17.541], [-14.673, -8.754, 17.577], [-17.966, -4.712, 17.573], [-15.579, -11.436, 17.597], [-18.908, -7.394, 17.607], [-16.566, -14.118, 17.524], [-19.914, -10.076, 17.527], [-12.843, -4.835, 19.849], [-19.971, -11.556, 19.849], [-13.794, -7.523, 19.849], [-17.12, -3.491, 19.849], [-14.744, -10.212, 19.849], [-18.07, -6.179, 19.849], [-15.694, -12.9, 19.849], [-19.021, -8.868, 19.849], [-15.457, -5.507, 19.849], [-18.783, -1.475, 19.849], [-16.407, -8.196, 19.849], [-19.734, -4.163, 19.849], [-17.358, -10.884, 19.849], [-20.684, -6.851, 19.849], [-18.308, -13.572, 19.849], [-21.634, -9.54, 19.849], [-14.526, -4.306, 22.065], [-21.654, -11.027, 22.065], [-15.476, -6.995, 22.065], [-18.803, -2.962, 22.065], [-16.427, -9.683, 22.065], [-19.753, -5.651, 22.065], [-17.377, -12.371, 22.065], [-20.704, -8.339, 22.065], [-12.863, -6.323, 22.065], [-16.189, -2.29, 22.065], [-13.813, -9.011, 22.065], [-17.14, -4.979, 22.065], [-14.764, -11.699, 22.065], [-18.09, -7.667, 22.065], [-15.714, -14.387, 22.065], [-19.04, -10.355, 22.065]]}, "structure_relaxed_by_DFT": {"cell_angstrom": [[-7.603, 5.376, 0.0], [-3.802, -10.752, 0.0], [0.0, 0.0, 27.565]], "elements": ["Ni", "Ni", "Ni", "Ni", "Ni", "Si", "Si", "Si", "Si", "Si", "Si", "Si", "Si", "Si", "Si", "Ni", "Ni", "Ni", "Ni", "Ni", "Si", "Si", "Si", "Si", "Si", "Si", "Si", "Si", "Si", "Si", "Ni", "Ni", "Ni", "Ni", "Ni", "Si", "Si", "Si", "Si", "Si", "Si", "Si", "Si", "Si", "Si", "Ni", "Ni", "Ni", "Ni", "Ni", "Si", "Si", "Si", "Si", "Si", "Si", "Si", "Si", "Si", "Si", "Ni", "Ni", "Ni", "Ni", "Ni", "Si", "Si", "Si", "Si", "Si", "Si", "Si", "Si", "Si", "Si", "Cu", "Cu", "Cu", "Cu", "Cu", "Cu", "Cu", "Cu", "Au", "Au", "Au", "Au", "Au", "Au", "Au", "Au", "Cu", "Cu", "Cu", "Cu", "Cu", "Cu", "Cu", "Cu", "Au", "Au", "Au", "Au", "Au", "Au", "Au", "Au", "Cu", "Cu", "Cu", "Cu", "Cu", "Cu", "Cu", "Cu", "Au", "Au", "Au", "Au", "Au", "Au", "Au", "Au", "Cu", "Cu", "Cu", "Cu", "Cu", "Cu", "Cu", "Cu", "Au", "Au", "Au", "Au", "Au", "Au", "Au", "Au"], "positions_angstrom": [[-5.705, -2.689, 5.594], [-5.705, 2.687, 5.594], [-1.903, -2.689, 5.594], [-5.705, -8.065, 5.594], [-9.506, -2.689, 5.594], [-7.606, -4.118, 5.5], [-7.606, 1.258, 5.5], [-3.804, -4.118, 5.5], [-3.804, 1.258, 5.5], [-3.804, -9.494, 5.5], [-7.606, -1.26, 5.5], [-7.606, 4.116, 5.5], [-3.804, -1.26, 5.5], [-7.606, -6.637, 5.5], [-3.804, -6.637, 5.5], [-7.602, -5.376, 7.509], [-7.602, -0.0, 7.509], [-3.801, -5.376, 7.509], [-3.801, -0.0, 7.509], [-11.404, -5.376, 7.509], [-5.702, -1.345, 7.402], [-5.702, 4.031, 7.402], [-1.9, -1.345, 7.402], [-5.702, -6.722, 7.402], [-9.504, -1.345, 7.402], [-5.702, -4.031, 7.402], [-5.702, 1.345, 7.402], [-1.901, -4.031, 7.402], [-5.702, -9.408, 7.402], [-9.504, -4.031, 7.402], [-5.702, -2.688, 9.35], [-5.702, 2.688, 9.35], [-1.901, -2.688, 9.35], [-5.702, -8.064, 9.35], [-9.504, -2.688, 9.35], [-7.603, -4.032, 9.35], [-7.603, 1.344, 9.35], [-3.802, -4.032, 9.35], [-3.802, 1.344, 9.35], [-3.802, -9.408, 9.35], [-7.603, -1.344, 9.35], [-7.603, 4.032, 9.35], [-3.802, -1.344, 9.35], [-7.603, -6.72, 9.35], [-3.802, -6.72, 9.35], [-7.618, -5.378, 11.212], [-7.61, 0.009, 11.257], [-3.789, -5.388, 11.243], [-3.774, 0.002, 11.228], [0.005, 0.009, 11.244], [-5.7, -1.307, 11.215], [-5.7, 4.039, 11.214], [-1.888, -1.339, 11.242], [-5.704, -6.708, 11.248], [-9.509, -1.349, 11.268], [-5.695, -4.066, 11.21], [-5.69, 1.329, 11.242], [-1.887, -4.028, 11.262], [-5.695, -9.4, 11.235], [-9.508, -4.031, 11.246], [-5.689, -2.687, 12.941], [-5.656, 2.69, 13.015], [-1.859, -2.662, 13.051], [-5.724, -8.046, 13.051], [-9.527, -2.712, 13.065], [-7.575, -4.013, 13.079], [-7.554, 1.293, 13.251], [-3.776, -3.968, 13.111], [-3.778, 1.342, 13.135], [-3.857, -9.384, 13.13], [-7.602, -1.4, 13.14], [-7.53, 3.996, 13.099], [-3.815, -1.352, 13.125], [-7.604, -6.688, 13.132], [-3.818, -6.657, 13.223], [-13.202, -4.349, 14.919], [-20.807, -11.725, 14.865], [-14.437, -7.403, 15.27], [-17.77, -3.41, 15.282], [-15.515, -10.083, 15.265], [-18.635, -5.893, 15.239], [-16.371, -12.542, 15.288], [-19.553, -8.407, 15.214], [-15.887, -5.308, 15.194], [-19.565, -1.201, 15.43], [-16.998, -7.97, 15.508], [-20.41, -3.981, 15.348], [-18.27, -10.642, 15.153], [-21.354, -6.625, 15.314], [-18.882, -13.393, 15.483], [-21.965, -9.448, 15.408], [-15.476, -4.053, 17.613], [-22.571, -10.728, 17.622], [-16.335, -6.633, 17.59], [-19.72, -2.686, 17.603], [-17.365, -9.502, 17.553], [-20.639, -5.376, 17.575], [-18.236, -12.017, 17.578], [-21.589, -8.05, 17.595], [-13.75, -6.014, 17.509], [-17.082, -1.983, 17.459], [-14.723, -8.735, 17.521], [-18.034, -4.693, 17.518], [-15.609, -11.432, 17.541], [-18.94, -7.389, 17.561], [-16.623, -14.106, 17.45], [-19.96, -10.076, 17.454], [-12.832, -4.846, 19.764], [-19.959, -11.566, 19.764], [-13.782, -7.534, 19.764], [-17.108, -3.502, 19.764], [-14.732, -10.222, 19.764], [-18.059, -6.19, 19.764], [-15.683, -12.91, 19.764], [-19.009, -8.878, 19.764], [-15.445, -5.518, 19.764], [-18.772, -1.486, 19.764], [-16.396, -8.206, 19.764], [-19.722, -4.174, 19.764], [-17.346, -10.894, 19.764], [-20.672, -6.862, 19.764], [-18.296, -13.582, 19.764], [-21.623, -9.55, 19.764], [-14.514, -4.317, 21.98], [-21.642, -11.037, 21.98], [-15.464, -7.005, 21.98], [-18.791, -2.973, 21.98], [-16.415, -9.693, 21.98], [-19.741, -5.661, 21.98], [-17.365, -12.381, 21.98], [-20.692, -8.349, 21.98], [-12.851, -6.333, 21.98], [-16.177, -2.301, 21.98], [-13.801, -9.021, 21.98], [-17.128, -4.989, 21.98], [-14.752, -11.709, 21.98], [-18.078, -7.677, 21.98], [-15.702, -14.397, 21.98], [-19.028, -10.365, 21.98]]}, "run_times": ["search of a film's placings with PET-MAD (139 atoms): 136 s on 16 vCPUs (AMD EPYC).", "r²SCAN+rVV10 relaxation of a slab, 5 runs (64 to 139 atoms): 34 to 549 s each on 16 vCPUs (AMD EPYC)."]}